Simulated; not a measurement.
{"formula": "La2FeC", "space_group": "Immm", "property": "magnetocrystalline anisotropy and orbital moments", "method": {"name": "r²SCAN with spin–orbit coupling, in the projected form, by second variation, summed by tetrahedra", "program": "dft", "known_error": "On 20 ferromagnetic metals in our tests, given their measured structures and orders, it had the measured easy direction for 16 and the anisotropy constant within a factor of two for 10, but another order can reverse its sign. r²SCAN has no unique form for spins that can tilt. On 60 random magnets with small cells, in the DFT code but with smearing, older PAW data and coarser k-meshes, the spin–orbit part in its multicollinear form, which we trust less, differed from the projected form's by a median of 21%, and had the other sign for 6. In the projected form, second variation came within 10% of self-consistent runs for 56 of the 58 of those that had both."}, "notes": ["The anisotropy is for 0 K, and includes the dipolar energy. We haven't tested the orbital moments against measurements.", "The remaining notes are on the crystal's structure and ground state.", "r²SCAN puts the magnetic metals Cr, Fe and Co too low in energy beside many of their compounds, so one that has been made can seem unstable, most of all where that element is among its competing phases.", "r²SCAN+rVV10 can give a metal moments that are too large, or that the real one lacks, and can choose the wrong order."], "caution": "The crystal's structure or ground state is in some doubt; see the notes after the results.", "structure": {"cell": {"a": 3.753, "b": 3.704, "c": 14.625}, "sites": [["La", "4i", 0, 0, 0.3771], ["Fe", "2a", 0, 0, 0], ["C", "2b", 0, 0.5, 0.5]], "relaxed_in": "r²SCAN+rVV10", "starting_structure": "a calculated one from the Alexandria database"}, "values": {"anisotropy_constant_MJ_per_m3": 0.17, "anisotropy_energy_meV_per_magnetic_atom": 0.11, "easy_axis": "[−0.86 0 1]", "direction_is_clear_of_the_k_point_error": true, "orbital_moments_μB": {"spins along [−0.86 0 1]": {"Fe": 0.031}, "spins along b": {"Fe": 0.037}}}, "ground_state": {"method": "r²SCAN+rVV10", "program": "dft", "energy_above_hull_meV_per_atom": 24, "magnetic_order": "antiferromagnetic"}, "notes_on_the_results": {"notes": ["In the calculated order, spins are parallel out to 3.70 Å, and opposed in all of the Fe–Fe pairs at 3.75 Å and in all at 5.27 Å. The real crystal's pattern can be another.", "Spin–orbit coupling is added to the collinear state by second variation. In r²SCAN the spin moments within atomic spheres are Fe ±2.10 μB.", "The easiest direction is [−0.86 0 1]. Spins along b cost 0.110 meV per magnetic atom more, and along [1 0 0.06], the hardest, 0.113. The barrier between the first two is K = 0.174 MJ/m³, to within about 0.010 from the k-points and how they are summed. The order has less symmetry than the crystal, and this is for the domain whose spins are reversed by the shortest step along [111] and kept by that along [1 1 −1].", "In meV per magnetic atom, the energy along b less that along [−0.86 0 1] is made of +0.119 from spin–orbit coupling in second variation with smearing, +0.001 from removing the smearing and −0.010 from the dipolar fields between the atoms (without a sample's shape). Half the change in each element's spin–orbit energy is La +0.097, Fe +0.010, C −0.001. That splits what two elements cause together equally between them, and would add up to the first part if second order were exact.", "Orbital moments are means over a site's atoms, projected on orthogonalised (Löwdin) atomic orbitals, in second variation, and positive where parallel to the atom's spin.", "The dipolar part is summed over the spin density of the run without spin–orbit coupling. It leaves out each atom's field on itself, taking an atom to be all the points that lie nearest to it. With touching spheres as the atoms, it would be −0.013 meV per magnetic atom, in place of −0.010.", "In its projected form, r²SCAN sees the spin density only along the direction that is being tested, so a tilt of the spins away from that direction has no exchange field.", "The finest k-mesh has 1,600 points. The directions' energies are summed on it by tetrahedra, which have no smearing but converge more slowly with the k-mesh. The density, the spin and orbital moments and the elements' shares have a Gaussian smearing of 0.1 eV. The PAW data and the cutoff, of 561 eV, are the defaults of the DFT code.", "The remaining notes are on the crystal's structure and ground state.", "In its magnetic order, a distortion strains the crystal by up to 0.5% and shifts atoms by up to 0.02 Å, which is averaged out in the structure that is given."]}, "run_times": {"this_property": ["r²SCAN single point (8 atoms, 200 k-points, spin-polarised): 70 s on 4 vCPUs (Intel Xeon).", "NumPy and SciPy, dipolar sum over the spin density: 5 s on 4 vCPUs (Intel Xeon).", "r²SCAN single point with force-theorem magnetic anisotropy, continued from the converged state (8 atoms, 200 k-points, 1,600-point k-mesh for the non-self-consistent bands, spin-polarised): 12 min on 4 vCPUs (Intel Xeon).", "Together these used 52 vCPU-minutes."]}}